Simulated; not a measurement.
{"formula": "La6CoRhIn2", "space_group": "P-1", "property": "orbital make-up of the electronic states", "method": {"name": "r²SCAN, with Löwdin's projections of the states", "program": "our DFT code", "known_error": "In our tests on 61 crystals, our DFT code and VASP agreed within 0.05 eV on a centre and 1 point on a share nine times in ten, but another choice of orbitals often changes a share by 10 to 60% of itself, and typically moves a centre by 0.1 eV, or by 0.3 for an early metal's d and 0.7 for a metal's p."}, "notes": ["Our DFT code projects the states on free atoms' orbitals, made orthogonal by Löwdin's method, and our own script averages over energy, so counts and shares are approximate.", "A shell's centre is the mean energy of the middle 80% of its filled states, over all its element's atoms, and its marks are the means around their 10% and 90% points. Its count includes its share of the bonds, so a formally empty shell has one too.", "Energies are from the Fermi level, and states are counted down to −12 eV, or −17 for La 5d, In 5s and In 5p. A shell may have gaps between its marks, so its centre is a mean and needn't be a level. Weight in a distant band can pull a mark far out, and the centre too.", "Densities of states are of both spins, and are converged to about 5%, except beside narrow peaks and in dips. Those at the Fermi level are averaged over about 0.1 eV, so beside a steep edge they take in its tail.", "The rest of the states lies in shells that aren't named, such as most elements' outer s, or in no orbital, as between the atoms. Most metals' empty p shells aren't projected on, so their neighbours' counts and shares take in part of that weight.", "The d shell of La is wide enough to take in part of the neighbours' states, so its weight in the filled states and at the Fermi level can be too high.", "The f shell of La is empty in the free atom, so its count is mixed in from other states, and its weight in the filled states and at the Fermi level depends much on the projection.", "These states are calculated without spin–orbit coupling, which would split In 5p.", "The remaining notes are on the crystal's structure and ground state.", "r²SCAN puts the magnetic metals Cr, Fe and Co too low in energy beside many of their compounds, so one that has been made can seem unstable, most of all where that element is among its competing phases."], "values": {"filled_shells": {"La 5d": {"electrons_per_atom": 2.1, "centre_eV": -1.73, "lower_mark_eV": -3.9, "upper_mark_eV": -0.3}, "La 4f": {"electrons_per_atom": 0.2, "centre_eV": -1.55, "lower_mark_eV": -3.4, "upper_mark_eV": -0.2}, "Co 3d": {"electrons_per_atom": 7.9, "centre_eV": -2.16, "lower_mark_eV": -2.7, "upper_mark_eV": -1.4}, "Rh 4d": {"electrons_per_atom": 8.2, "centre_eV": -3.39, "lower_mark_eV": -3.6, "upper_mark_eV": -2.3}, "In 5s": {"electrons_per_atom": 1.3, "centre_eV": -4.93, "lower_mark_eV": -5.2, "upper_mark_eV": -4.2}, "In 5p": {"electrons_per_atom": 2.4, "centre_eV": -0.88, "lower_mark_eV": -1.8, "upper_mark_eV": -0.2}}, "states_at_the_fermi_level_per_eV_per_atom": 0.86, "mean_states_per_eV_per_atom_in_ranges_from_the_fermi_level": {"−1.5 to 0 eV": 0.93, "−0.3 to 0 eV": 0.88, "0 to 0.3 eV": 0.67, "0 to 1.5 eV": 1.06}, "shares_at_the_fermi_level_percent": {"La 5d": 57, "In 5p": 20, "La 4f": 8, "Rh 4d": 2, "Co 3d": 2, "the rest": 10}, "states_at_the_fermi_level_per_eV_per_atom_of_its_element": {"La 5d": 0.82, "La 4f": 0.11, "Co 3d": 0.19, "Rh 4d": 0.21, "In 5s": 0.012, "In 5p": 0.84}}, "structure": {"cell": {"a": 7.528, "b": 7.574, "c": 7.681, "alpha": 120.26, "beta": 118.6, "gamma": 89.76}, "sites": [["La", "2i", 0.1858, 0.7036, 0.9415], ["La", "2i", 0.2523, 0.197, 0.504], ["La", "2i", 0.2938, 0.241, 0.0533], ["Co", "1a", 0, 0, 0], ["Rh", "1e", 0.5, 0.5, 0], ["In", "2i", 0.2514, 0.746, 0.5038]], "relaxed_in": "r²SCAN", "starting_structure": "a calculated one from the Alexandria database"}, "ground_state": {"method": "r²SCAN", "program": "our DFT code", "energy_above_hull_meV_per_atom": 65, "magnetic_order": "none"}, "notes_on_the_results": {"notes": ["Within 1.5 eV of the Fermi level the density of states, per eV and atom and averaged over about 0.1 eV, is highest (1.60) at +1.30 eV. Within 1.5 eV of the Fermi level it is lowest (0.61) at +0.20 eV."]}, "run_times": {"this_property": ["Our DFT code, r²SCAN single point with density of states (10 atoms, 252 k-points, 1,452-point k-mesh for the density of states): 2.1 min on 16 vCPUs (AMD EPYC)."]}}